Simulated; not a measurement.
{"formula": "Hf3Ir2Au3", "space_group": "P-62m", "property": "relaxed structure and formation energy", "method": {"name": "r²SCAN", "program": "our DFT code", "known_error": "On alloys and other crystals with few anions or none in our tests, it missed measured formation enthalpies by 0.05 eV per atom and volumes by 1.5% on average. Its competing phases and elements may have used any of our builds. Put on one zero, their energies agreed within 0.13 meV per atom in nine of ten, but about one magnetic run in fifty ended in another state."}, "notes": ["A learned potential took the relaxation's first steps, and DFT finished it. No distortion of lower symmetry was looked for, except any that an order of spins or orbitals brings, so the crystal may be unstable against one.", "The values with spin–orbit coupling rest on a further run, with no atom moved. All the others leave it out. In our tests on six compounds, our DFT code and VASP differed by 0.01 eV per atom on average in the coupling's effect on the formation energy.", "The hull is built from a list of measured and predicted phases of these elements, in the same method. Most of those were relaxed by a learned potential and then loosely by DFT, which in a few left the potential's cell as it was.", "In our tests the cohesive energies of 22 transition metals missed by 0.4 eV per atom on average, and a compound carries its elements' errors in proportion.", "The states at the Fermi level are averaged over about 0.1 eV.", "The formation energy is relative to hcp Hf, fcc Ir and fcc Au.", "Our list of phases has no other structure of this formula, so none was compared."], "values": {"formation_energy_eV_per_atom": -0.76, "energy_above_hull_meV_per_atom": 19, "cohesive_energy_eV_per_atom": 6.21, "band_gap_eV": 0.0, "states_at_fermi_level_per_eV_per_atom": 0.47, "unenhanced_sommerfeld_coefficient_mJ_per_K2_per_mol_of_atoms": 1.11, "density_g_per_cm3": 17.17, "volume_Å3_per_atom": 18.27, "magnetic_order": "none", "formation_energy_with_spin_orbit_eV_per_atom": -0.772, "band_gap_with_spin_orbit_eV": 0.0, "states_at_fermi_level_with_spin_orbit_per_eV_per_atom": 0.48, "dimensions_of_bonding": 3, "is_polar": false, "nearest_neighbours_Å": {"Hf–Ir": 2.72, "Au–Au": 2.88}, "neighbours": {"Hf": "4 Ir at 2.72 Å, 6 Au (4 at 3.04 and 2 at 3.09 Å) and 2 Hf at 3.16 Å", "Ir": "6 Hf at 2.72 Å, 3 Au at 2.90 Å and 2 Ir at 3.16 Å", "Au": "4 Au (2 at 2.88 and 2 at 3.16 Å), 2 Ir at 2.90 Å and 6 Hf (4 at 3.04 and 2 at 3.09 Å)"}, "lowest_mixture_of_other_formulas": [{"formula": "HfAu3", "space_group": "Pmmn", "share_of_atoms": 0.5, "formation_energy_eV_per_atom": -0.505, "structure_is_from": "the Materials Project"}, {"formula": "HfIr", "space_group": "Cmcm", "share_of_atoms": 0.5, "formation_energy_eV_per_atom": -1.053, "structure_is_by_analogy": true}], "energy_above_that_mixture_meV_per_atom": 19}, "structure": {"cell": {"a": 7.306, "c": 3.161}, "sites": [["Hf", "3f", 0.4087, 0, 0], ["Ir", "2d", "1/3", "2/3", 0.5], ["Au", "3g", 0.7725, 0, 0.5]], "relaxed_in": "r²SCAN", "before_relaxation": {"source": "a calculated one from the Alexandria database", "space_group": "P-62m", "cell": {"a": 7.376, "c": 3.154}, "sites": [["Hf", "3f", 0.409, 0, 0], ["Ir", "2d", "1/3", "2/3", 0.5], ["Au", "3g", 0.7714, 0, 0.5]]}}, "notes_on_the_results": {"notes": ["No lower state came from starting with parallel spins."]}, "run_times": {"relaxation_and_ground_state": ["The learned potential PET-MAD, first guess at the structure, which DFT may not use (8 atoms): 11 s on 4 vCPUs (AMD EPYC).", "Our DFT code, r²SCAN single point, 5 runs (8 atoms): from 11 s (275 k-points, light settings) to 26 s (784 k-points) on 4 vCPUs (Intel Xeon), summing to 1.7 min.", "Our DFT code, r²SCAN relaxation (8 atoms, 300 k-points, 6 steps): 29 s on 4 vCPUs (Intel Xeon).", "Our DFT code, r²SCAN relaxation (8 atoms, 784 k-points, 5 steps): 23 s on 16 vCPUs (Intel Xeon).", "Our DFT code, r²SCAN single point with band energies (8 atoms, 468 k-points, bands at 152 k-points): 45 s on 4 vCPUs (Intel Xeon).", "Our DFT code, r²SCAN single point with density of states (8 atoms, 144 k-points, 1,152-point k-mesh for the density of states): 22 s on 4 vCPUs (Intel Xeon).", "Our DFT code, r²SCAN+SOC single point with density of states (8 atoms, 144 k-points, 1,152-point k-mesh for the density of states): 24 s on 16 vCPUs (AMD EPYC).", "Together these used 26 vCPU-minutes."]}}